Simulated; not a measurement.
{"formula": "Y2RhGe2", "space_group": "P4/mbm", "property": "plasma frequency and Fermi velocity", "method": {"name": "r²SCAN", "program": "The DFT code and BoltzTraP2 26.3.1", "known_error": "In our tests on 28 metals, its plasma frequencies missed the measured ones by 13% in the median and were mostly too high, most of all in the magnets Fe and FeSn, at 1.7 and 2.6 times the measured."}, "notes": ["BoltzTraP2 interpolated the bands from 676 irreducible k-points. The sums over the Fermi surface are at 300 K, without spin–orbit coupling. The plasma frequency is Drude's, unscreened. All electrons are taken to have one mean free path λ, which isn't calculated. Correlations that make electrons heavier are left out."], "structure": {"cell": {"a": 6.726, "c": 4.413}, "sites": [["Y", "4g", 0.174, 0.674, 0], ["Rh", "2b", 0, 0, 0.5], ["Ge", "4h", 0.364, 0.864, 0.5]], "relaxed_in": "r²SCAN", "starting_structure": "a calculated one from the Alexandria database"}, "values": {"plasma_frequency_eV": 3.11, "rms_fermi_velocity_1e5_m_per_s": 4.09, "resistivity_times_mean_free_path_1e-16_ohm_m2": 21.2, "lowest_plasma_frequency_eV": 3.07, "highest_plasma_frequency_eV": 3.19, "resistivity_times_mean_free_path_along_best_axis_1e-16_ohm_m2": 19.4, "resistivity_times_mean_free_path_along_worst_axis_1e-16_ohm_m2": 22.2}, "ground_state": {"method": "r²SCAN", "program": "dft", "energy_above_hull_meV_per_atom": 47, "magnetic_order": "none"}, "notes_on_the_results": {"notes": ["The plasma frequency is 3.07 eV in the ab plane and 3.19 along c, with a root mean square of 3.11. On their own k-mesh, these sums have 0.44 states per eV and atom at the Fermi level.", "The resistivity times λ is 22.2 × 10⁻¹⁶ Ω m² in the ab plane and 19.4 along c, with a harmonic mean of 21.2.", "The remaining notes are on the crystal's structure and ground state.", "The crystal lies 47 meV per atom above another structure of this formula, one built by analogy with a form of Ho₂RhGe₂, in space group C2/m."]}, "run_times": {"this_property": ["r²SCAN single point with band energies (10 atoms, 216 k-points, bands at 48 k-points): 15 s on 4 vCPUs (AMD EPYC).", "r²SCAN single point with band energies, 6 runs (10 atoms, 216 k-points): from 8 s (bands at 110 k-points) to 20 s (bands at 676 k-points) on 16 vCPUs, summing to 89 s.", "BoltzTraP2, band interpolation and Boltzmann transport, 4 runs (10 atoms, 6 bands): from 3 s (48 irreducible k-points) to 7 s (676 irreducible k-points) on 4 vCPUs (AMD EPYC), summing to 17 s.", "Together these used 26 vCPU-minutes."]}}